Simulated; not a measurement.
{"defect": "a vacancy of O", "place": "9.5 Å from the electrode's outer plane at interface 1, in the monoclinic HfO₂", "stack": "monoclinic HfO₂(010) between TiN(001) electrodes", "series": ["A vacancy of O (4-fold in the interior), in a stack of monoclinic HfO₂(010) between TiN(001) electrodes, by its depth"], "model": "The clean cell has 288 atoms and an area of 107 Å², with sides of 10.6 and 10.7 Å. It repeats the electrode and the oxide with no vacuum, so it's a shorted capacitor with two interfaces, whose outer planes of metal are 21.5 Å apart. The electrode is 5 atomic planes of rock-salt TiN(001). It's strained by +2.5% and −3.0% in the plane, to fit the oxide, which has r²SCAN's lattice. The oxide has its exact formula, with no further oxygen for the electrode. From interface 1 to 2, its planes of 8 cations have 12, 12, 16, 16, 16, 16, 13 and 11 O atoms before, between and after them. The electrode has drawn O outwards, so that the oxide's outer layers are rebuilt and have O vacancies of their own. The learned potential PET-MAD annealed its faces from 2200 K, with springs that kept the electrode whole and the layers from mixing. r²SCAN took the lowest of 3 such stacks, tried 14 local disturbances on it (none of the last round lowered it by over 0.06 eV), and relaxed its atoms and period. It is one model, and a real interface has many structures. ", "method": "Plane-wave PAW DFT, with waves that fade out about a cutoff of 510 eV and end at 561, a shifted 2×2×1 k-mesh and 0.2 eV of Gaussian smearing, extrapolated to none. The meta-GGA r²SCAN and the screened hybrid HSE06 each relaxed all the atoms, and the meta-GGA LAK is a single point on r²SCAN's structures. Each functional's last run had a search for lower electronic states, and a free spin unless a note says otherwise. A hybrid gives the oxide the widest gap of these, and is the least suited to the metal. The learned potential PET-MAD relaxed 11 starts at this site. r²SCAN relaxed 1 of the resulting forms and the unrelaxed site, and then the lowest with its ions moved as for a higher and a lower charge. HSE06 began from r²SCAN's lowest, from any near rival of another charge, from the unrelaxed site, and with those moves if a level lay near the Fermi level. Before r²SCAN's lowest form was chosen, another learned potential relaxed 64 distortions of the best so far, which gave no new form to try. The lattice is the clean stack's. Every formation energy includes r²SCAN's step to a 4×4×1 mesh, which is −0.00 eV. The oxide's band edges are its bulk's in the same functional, lined up by the potential at its inner atoms. The cell is neutral, so any charge on the defect comes from the electrodes, whose Fermi level sets it. Every value is for this cell's 9.4 × 10¹³ defects per cm², with no correction to a lone defect. Inside the oxide that density favours smaller charges, lowers a positive defect's levels and raises a negative one's. No value has vibrations or temperature.", "known_errors": "Against 10 measured barriers for electrons, in stacks with stoichiometric interfaces, HSE06 was 1.34 eV off on average (42% of their size), mostly too low. That failed our check, as it did no better between like cases than predicting no change. Against 8 measured barriers for electrons, in stacks with oxidised interfaces, HSE06 was 0.80 eV off on average (25% of their size), mostly too low. That failed our check, as it did no better between like cases than predicting no change. A defect's shift of the barrier had the measured sign in 9 of 9 cases in HSE06, as a median over sites, though 7 of those medians were under 0.1 eV. No formation energy or size of a shift was checked. Where this model's barriers differ from a real gate's, a defect inside the oxide can take another charge there, and its energy differs by about its charge times that. In r²SCAN, doubling the cell's area (at one k-point) lowered the formation energies of charged defects inside the oxide by 0.07 to 0.21 eV in HfO₂ (four cases, averaging 3.5% of their mean size) and by 0.4 to 0.5 eV in SiO₂ (three, 23%). It moved two in amorphous Al₂O₃ by −0.1 and +0.7 eV, the second of which had rebuilt the small cell's glass, and two at an interface by up to 0.06 eV. A harder search, from other random starts, agreed within 0.02 eV in 22 of 23 sampled cases, and lowered one O vacancy in a glass by 1.4 eV (23%). Both used only PET-MAD. Further starts from another learned potential lowered 5 of 50 cases by over 0.1 eV, by a median of 0.4 eV (19%) and up to 4.8, and the method says whether this case had those. No search annealed, so a lower form can still be missed, above all in a glass.", "notes": ["The clean oxide has filled states of its own in its gap, 0.6 eV under the Fermi level in r²SCAN."], "conventions": "A formation energy exchanges atoms with O₂ molecules. Edges and peaks count from the Fermi level, and the near atoms' places from the defect, with z rising through the oxide from interface 1 to 2. The barrier runs from the Fermi level to the oxide's conduction edge, and HSE06's is for its own relaxed stack. The bands' shift fades towards a far electrode because the two are shorted. A peak is one in the density of Kohn–Sham states on the oxide's atoms near the defect, between −5 and +2.8 eV, and isn't a charge transition level. An orbital of both spins that lay wholly on those atoms would count as two states. The defect's charge state counts from the clean site, and is inferred from the count of electrons, the spin and the electrode's gain of Bader electrons, where those agree. Other charge states are given if they were found within 0.7 eV in r²SCAN, or 0.35 in HSE06. The electrode's gain is a tenth to four fifths of the charge, since the oxide's polarisation offsets part of it, and its outer layer can take part. The energy of moving this site's O atom elsewhere is the vacancy's formation energy plus that of the O in its new place, in a separate cell with r²SCAN's structure, so the two don't interact. A negative scavenging energy means that the electrode's interior would take it. An O that is added at the interface often takes another's site and pushes that one along it or into the oxide, so its energy depends on this model's structure.", "the_site_in_the_clean_stack_in_r²SCAN": [{"atom": "O196", "bonds_angstrom": ["Hf 2.13", "Hf 2.16", "Hf 2.24", "Hf 2.27"], "bader_charge": -1.39}], "formation_energy_eV": {"HSE06": 6.47, "LAK": 6.69, "r²SCAN": 6.76}, "inferred_charge_state": {"HSE06": "0", "LAK": "0", "r²SCAN": "0"}, "scavenging_energies_eV": {"on an inner site of the electrode's N, which is pushed towards the interface or into it": {"HSE06": 6.84, "LAK": 6.96, "r²SCAN": 6.85}, "in a vacancy of N that the electrode already has": {"HSE06": 2.46, "LAK": 2.25, "r²SCAN": 2.19}}, "agreement_of_the_functionals": {"formation_energy": "the same sign in all, with a spread of 0.29 eV, or 4% of its mean size"}, "relaxed_structure": {"HSE06": {"bonds_angstrom": {"Hf208": {"O200": 2.05, "O223": 2.06, "O212": 2.14, "O218": 2.16, "O214": 2.2, "O192": 2.21}, "Hf182": {"O198": 2.02, "O174": 2.05, "O170": 2.12, "O186": 2.12, "O166": 2.23, "O192": 2.24}, "Hf201": {"O186": 2.01, "O209": 2.06, "O214": 2.13, "O197": 2.15, "O191": 2.17, "O217": 2.25}, "Hf179": {"O187": 2.02, "O163": 2.03, "O175": 2.08, "O191": 2.13, "O166": 2.14, "O169": 2.38}}, "distances_across_the_vacancy_angstrom": {"Hf182–Hf201": {"now": 3.36, "clean": 3.38}, "Hf208–Hf182": {"now": 3.39, "clean": 3.43}, "Hf201–Hf179": {"now": 3.51, "clean": 3.49}, "Hf182–Hf179": {"now": 3.51, "clean": 3.49}, "Hf208–Hf201": {"now": 3.54, "clean": 3.57}, "Hf208–Hf179": {"now": 4.03, "clean": 4.02}}, "largest_move_of_a_host_atom_angstrom": {"within 5 Å": 0.06, "beyond": 0.02}, "near_atoms_angstrom": {"Hf208": [1.28, 1.46], "Hf182": [1.23, -1.41, -1.07], "Hf201": [-1.42, -1.39, 1.0], "Hf179": [-1.32, 0.93, -1.63], "O214": [-0.15, -0.49, 2.45], "O186": [-0.52, -2.44, -0.46], "O191": [-2.59, -0.03, -0.21], "O192": [2.64, -0.01, -0.05], "O166": [-0.14, -0.56, -2.6], "O200": [1.29, 2.58, 0.34], "O187": [-1.32, 2.59, -0.46], "O175": [0.37, 1.92, -2.31], "O198": [2.17, -2.46, 0.38], "O223": [0.38, 1.92, 2.98], "O170": [2.53, -0.58, -2.53], "O218": [2.51, -0.52, 2.57], "O211": [-2.26, 1.94, 2.12], "O217": [-2.79, -0.5, 2.55], "O174": [1.15, -3.11, -2.21], "O197": [-3.15, -2.46, 0.3], "O169": [-2.81, -0.47, -2.86], "O209": [-1.43, -3.13, 2.12], "O212": [3.02, 1.91, 2.1], "O163": [-2.24, 1.96, -3.12]}}, "r²SCAN": {"bonds_angstrom": {"Hf208": {"O200": 2.05, "O223": 2.06, "O212": 2.15, "O218": 2.16, "O214": 2.19, "O192": 2.2}, "Hf182": {"O198": 2.02, "O174": 2.05, "O170": 2.12, "O186": 2.13, "O166": 2.22, "O192": 2.23}, "Hf201": {"O186": 2.01, "O209": 2.07, "O214": 2.13, "O197": 2.16, "O191": 2.17, "O217": 2.25}, "Hf179": {"O187": 2.02, "O163": 2.03, "O175": 2.09, "O191": 2.12, "O166": 2.14, "O169": 2.38}}, "distances_across_the_vacancy_angstrom": {"Hf182–Hf201": {"now": 3.35, "clean": 3.38}, "Hf208–Hf182": {"now": 3.38, "clean": 3.42}, "Hf201–Hf179": {"now": 3.5, "clean": 3.48}, "Hf182–Hf179": {"now": 3.51, "clean": 3.49}, "Hf208–Hf201": {"now": 3.53, "clean": 3.56}, "Hf208–Hf179": {"now": 4.03, "clean": 4.02}}, "largest_move_of_a_host_atom_angstrom": {"within 5 Å": 0.06, "beyond": 0.02}}}, "electrons": {"HSE06": {"oxide_edges_nearest_the_defect_in_the_clean_stack_eV": {"valence": -4.62}, "those_edges_as_the_layer_of_defects_shifts_them_eV": {"valence": -4.62}, "peaks_that_it_adds_in_that_gap": [{"eV": -1.7, "state": "filled", "states_on_the_near_atoms": 1.8, "mostly_on": ["Hf182", "Hf208", "Hf201", "Hf179"]}], "bader_electrons_gained_by_the_electrode": 0.01, "bader_charges": {"Hf208": 2.49, "Hf182": 2.09, "Hf201": 2.56, "Hf179": 2.63}, "their_changes_from_the_clean_stack": {"Hf208": -0.28, "Hf182": -0.67, "Hf201": -0.21, "Hf179": -0.14}, "spin_on_the_near_atoms_muB": 0.0, "shift_of_the_oxide's_bands_eV_by_distance_from_that_interface": {"5 Å": 0.01, "8 Å": 0.0, "12 Å": 0.0, "15 Å": 0.0, "17 Å": 0.0}}, "LAK": {"oxide_edges_nearest_the_defect_in_the_clean_stack_eV": {"valence": -3.95}, "those_edges_as_the_layer_of_defects_shifts_them_eV": {"valence": -3.94, "conduction": 0.86}, "peaks_that_it_adds_in_that_gap": [{"eV": -1.49, "state": "filled", "states_on_the_near_atoms": 1.8, "mostly_on": ["Hf182", "Hf208", "Hf201", "Hf179"]}, {"eV": 0.83, "state": "empty", "states_on_the_near_atoms": 1.5, "mostly_on": ["Hf208", "Hf182", "Hf201"]}], "bader_electrons_gained_by_the_electrode": -0.01, "bader_charges": {"Hf208": 2.49, "Hf182": 2.06, "Hf201": 2.57, "Hf179": 2.64}, "their_changes_from_the_clean_stack": {"Hf208": -0.29, "Hf182": -0.71, "Hf201": -0.21, "Hf179": -0.13}, "spin_on_the_near_atoms_muB": 0.0, "shift_of_the_oxide's_bands_eV_by_distance_from_that_interface": {"5 Å": 0.01, "8 Å": 0.01, "12 Å": 0.01, "15 Å": 0.0, "17 Å": 0.0}}, "r²SCAN": {"oxide_edges_nearest_the_defect_in_the_clean_stack_eV": {"valence": -3.8}, "those_edges_as_the_layer_of_defects_shifts_them_eV": {"valence": -3.79, "conduction": 0.79}, "peaks_that_it_adds_in_that_gap": [{"eV": -1.3, "state": "filled", "states_on_the_near_atoms": 1.8, "mostly_on": ["Hf182", "Hf208", "Hf201", "Hf179"]}], "bader_electrons_gained_by_the_electrode": 0.0, "bader_charges": {"Hf208": 2.43, "Hf182": 2.09, "Hf201": 2.5, "Hf179": 2.58}, "their_changes_from_the_clean_stack": {"Hf208": -0.3, "Hf182": -0.63, "Hf201": -0.23, "Hf179": -0.14}, "spin_on_the_near_atoms_muB": 0.0, "shift_of_the_oxide's_bands_eV_by_distance_from_that_interface": {"5 Å": 0.01, "8 Å": 0.01, "12 Å": 0.01, "15 Å": 0.0, "17 Å": 0.0}}}, "run_times": ["search of the defect's forms with the learned potential PET-MAD, 5 runs (287 to 289 atoms): 107 to 526 s each on 16 vCPUs (AMD EPYC).", "relaxation with r²SCAN, 19 runs (287 to 289 atoms): 193 to 729 s each on 16 vCPUs (AMD EPYC).", "single point with r²SCAN, 12 runs (287 to 289 atoms): 289 to 1,052 s each on 32 vCPUs (AMD EPYC).", "relaxation with r²SCAN, 4 runs (287 atoms): 839 to 2,568 s each on 32 vCPUs (AMD EPYC 9755, Intel Xeon).", "relaxations with a learned potential, and not DFT, 5 runs (287 to 289 atoms): 7 to 16 s each on one shared H100.", "single point with HSE06, 6 runs (287 to 289 atoms): 215 to 312 s each on one H200.", "relaxation with HSE06 (288 atoms): 38 s on one H200.", "relaxation with HSE06, 3 runs (287 atoms): 1,585 to 4,140 s each on 60 vCPUs (AMD EPYC, Intel Xeon).", "single point with HSE06 (287 atoms): 233 s on one H100.", "single point with LAK, 6 runs (287 to 289 atoms): 785 to 1,077 s each on 32 vCPUs (AMD EPYC, Intel Xeon).", "survey of an interstitial's places with the learned potential PET-MAD, 2 runs (289 atoms): 107 to 192 s each on 16 vCPUs (AMD EPYC).", "single point with PBEsol, 5 runs (287 to 289 atoms): 450 to 705 s each on 32 vCPUs (AMD EPYC)."]}